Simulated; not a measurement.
{"subject": "Segregation of Cl in place of Sc to the coincidence interface of Al3Sc(111) with N-terminated TiN(111)", "series": ["Guests in place of Sc at the coincidence interface of Al3Sc(111) with N-terminated TiN(111), in which the guest changes", "Cl in place of Sc at the interfaces of Al3Sc (L12), in which the other material or the faces that meet changes"], "method": "Plane-wave PAW r²SCAN, at a cutoff of 510 eV, with no spin–orbit coupling, zero-point energy or entropy. The periodic cell has 156 sites and one guest for every 0.87 nm² of the interface, 10.0 Å from its images. Its size is fixed, and its second interface, whose atoms are held, is 13.0 Å away across the Al3Sc. The learned potential PET-MAD proposed forms at the interface from 24 starts. r²SCAN relaxed 2 of those forms, mostly the likeliest to be lowest. The perfect crystal, in a cell of 108 sites, was searched likewise. Throughout, the perfect crystal included, the guest replaces one Sc atom. It may prefer another sort of site, which isn't compared here. A guest beside a vacancy wasn't tried, and a large one may lie lower there. Nor was it tried on the sites of the TiN or inside that, where it may lie lower. Relaxations ran to 0.015 eV/Å, looser than the program's default, on 4 k-points with a Gaussian smearing of 0.25 eV. Each energy is a single point on 27 k-points, at a smearing of 0.15 eV, with a search for lower electronic states, extrapolated to no smearing. In those the program solves a few k-points and interpolates to the rest, which isn't its default, and the search's trials take a coarser mesh. The other cells' meshes are about as dense. The other methods are such single points on r²SCAN's lowest structures, scaled to their own volume of Al3Sc: PBEsol (480 eV, lengths × 0.9961) and RPBE (480 eV, lengths × 1.0128). Neighbours are an element's atoms up to 1.25 times as far as its nearest. A segregation energy is a form's energy less that of the guest's lowest form in the perfect crystal, so a negative one means that the interface binds it. Whether the guest would dissolve or precipitate isn't tested.", "known_errors": "In our tests on 6 cases at interfaces, twice the area moved the lowest segregation energy by 0.04 eV on average (8% of the mean size, and at most 0.11 eV), and the change in the work of separation by 0.07 eV on average (8% of the mean size, and at most 0.18 eV). Harder searches on other potentials found a form over 0.05 eV lower, in the bulk or at the interface, in none of 20 random cases, and on the faces in 4 of 20. None of those tests had a compound wire or SiO2. ", "lab_check": "Too few measurements could be compared to pass or fail our segregation energies at interfaces. Against the only one, a loosely measured enthalpy at Al's interface with Al₂O₃, r²SCAN bound the guest too weakly, by 57% of the measured size.", "clean_interface": {"method": "r²SCAN", "surface_cells_of_wire_and_partner": [1, 4], "angle_between_their_shortest_lattice_vectors_deg": 0.0, "wire_strain_percent": 0, "partner_principal_strains_percent": [-3.4, -3.4], "wire_thickness_A": 13.0, "partner_thickness_A": 8.8, "wire_atoms_in_a_full_layer": 12, "wire_atoms_added_at_the_interface": 0, "wires_outer_layers": [{"atoms": 12, "spacing_from_the_partners_first_layer_A": 1.15}], "pairs_across_the_interface": {"Al-N": {"shortest_A": 1.98, "within_2.3_A": {"pairs_per_nm2": 31.1, "mean_A": 1.98}}, "Al-Ti": {"shortest_A": 2.95, "within_3.37_A": {"pairs_per_nm2": 31.1, "mean_A": 2.96}}, "Sc-N": {"shortest_A": 2.16, "within_2.89_A": {"pairs_per_nm2": 10.4, "mean_A": 2.16}}, "Sc-Ti": {"shortest_A": 3.1, "within_3.96_A": {"pairs_per_nm2": 10.4, "mean_A": 3.1}}}, "work_of_separation_J_m2": 4.72, "work_of_parting_one_layer_within_the_wire_J_m2": 2.67, "found_by": "learned potentials' searches over translations and the number of the wire's formula units, with the lowest forms relaxed in r²SCAN. The orientation and termination were chosen, and the interface was kept sharp."}, "in_the_perfect_crystal": [{"form": "in place of Sc", "r²SCAN": {"site_without_the_guest": {"neighbours": "12 Al at a mean 2.89 Å", "Voronoi_volume_A3": 17.1}, "guest_to_neighbours_A": {"Al": [2.85, 2.85, 2.85, 2.86, 2.86, 2.86, 2.86, 2.86, 2.86, 2.86, 2.86, 2.86]}, "guest_Voronoi_volume_A3": 16.5, "largest_move_of_the_host_A": 0.04, "guest_Bader_charge_e": -1.07}}], "at_the_interface": [{"form": "in place of Sc, 2.1 Å from the plane (the roomiest site)", "such_places_per_nm2": 3.46, "r²SCAN": {"site_without_the_guest": {"neighbours": "12 Al at a mean 2.91 Å and 6 N at a mean 4.36 Å", "Voronoi_volume_A3": 17.3}, "guest_off_that_site_A": 0.87, "guest_to_neighbours_A": {"Al": [2.37, 2.37, 2.37], "N": [3.07, 3.07, 3.07]}, "guest_Voronoi_volume_A3": 17.0, "largest_move_of_the_host_A": 0.15, "guest_Bader_charge_e": -1.15, "segregation_energy_eV": -1.25}}, {"form": "in place of Sc, 1.6 Å from the plane (the tightest site)", "such_places_per_nm2": 3.46, "r²SCAN": {"site_without_the_guest": {"neighbours": "3 N at a mean 2.16 Å and 9 Al at a mean 2.88 Å", "Voronoi_volume_A3": 13.5}, "guest_off_that_site_A": 1.05, "guest_to_neighbours_A": {"Al": [2.29, 2.31, 2.65, 2.67, 2.82], "N": [2.63, 3.05, 3.07], "Sc": [2.99]}, "guest_Voronoi_volume_A3": 15.3, "largest_move_of_the_host_A": 0.33, "guest_Bader_charge_e": -1.18, "segregation_energy_eV": 0.01}}], "lowest_form": {"segregation_energy_eV": {"r²SCAN": -1.25, "PBEsol": -0.91, "RPBE": -0.88}, "agreement": "The methods agree on the sign. In r²SCAN, PBEsol and RPBE the interface binds the guest. They span 0.37 eV, or 30% of the largest."}, "cohesion": {"method": "The cell is parted between its two materials by 13 Å of vacuum, with a dipole correction, and relaxed. The change in the work of separation is the guest's energy on the faces less that in its lowest form at the interface (Rice and Wang's measure), so a positive one strengthens it and a negative one embrittles it. This is ideal brittle parting, with no plasticity, and it matters only as far as the guest gathers there. r²SCAN relaxed 2 of the potential's forms on the faces. The two materials stay joined at the cell's second interface.", "lab_check": "This sort missed its lab check, of the sign of a guest's effect on adhesion. With the guest in the lowest form that counted on either face, r²SCAN (in some cases r²SCAN+rVV10) had the right sign in 12 of 13 cases where it lowers a measured adhesion, and in 6 of 11 where it raises one (3 of 11 before we found values on oxides' faces unsound, and stopped counting them). With the guest kept on the wire's face those were 9 of 13 and 9 of 11. Most of the measurements are loose, and a bare face can be far more reactive than a real one.", "doubts": ["Some of these results are doubtful; see the notes after them."], "with_the_guest_on_the_face_of_the_wire": {"form": "1.5 Å beyond the outermost plane of the face of Al3Sc, with one Sc site left empty 2.4 Å away", "r²SCAN": {"site_without_the_guest": {"neighbours": "9 Al at a mean 2.88 Å"}, "guest_off_that_site_A": 2.35, "guest_to_neighbours_A": {"Al": [2.36, 2.37]}, "largest_move_of_the_host_A": 0.21, "guest_Bader_charge_e": -0.93, "change_in_work_function_eV": -0.05, "segregation_energy_eV": -3.27}, "change_in_work_of_separation_eV_per_guest": {"r²SCAN": -2.02, "PBEsol": -1.7, "RPBE": -1.87}, "at_this_coverage": {"r²SCAN": {"J_m2": -0.37, "percent_of_the_clean_work": -7.9}}, "agreement": "The methods agree on the sign. In r²SCAN, PBEsol and RPBE it lowers the work of this parting, which may not be the easiest. They span 0.32 eV, or 16% of the largest."}, "with_the_guest_on_the_face_of_the_other_material": "No form there counted, so there's no value, though that parting may be the easier one.", "notes_on_the_results": {"doubts": ["The clean Al3Sc parts more easily within itself, so this isn't where the joint would break, and its own atoms may also gain by staying on the other face."]}}, "structure": {"about": "The lowest form at the interface, relaxed in r²SCAN, in Å, from the guest outwards. The interface is normal to z.", "cell": [[8.669, 5.005, 0.0], [-8.669, 5.005, 0.0], [2.89, -1.668, 21.847]], "atoms": "Cl 0.00 0.00 0.00; Al 0.00 -1.76 1.58; Al -1.53 0.88 1.58; Al 1.53 0.88 1.58; Al -1.43 -2.51 -0.88; Al 2.89 0.02 -0.88; Al -2.89 0.02 -0.88; Al 1.44 -2.51 -0.89; Al -1.46 2.50 -0.88; Al 1.46 2.50 -0.88; N -1.40 -0.81 2.60; N 0.00 1.62 2.60; N 1.40 -0.81 2.60; Al 1.41 -0.82 -3.17; Al -1.41 -0.82 -3.17; Al 0.00 1.63 -3.17; Sc -2.92 -1.68 1.39; Sc 2.92 -1.69 1.39; Sc 0.00 3.38 1.39; Ti 0.00 0.00 3.97; N 0.00 -3.38 2.62; N -2.93 1.69 2.62; N 2.93 1.69 2.62; Sc 0.00 -3.35 -3.24; Sc 2.90 1.68 -3.24; Sc -2.90 1.68 -3.24; Al 1.50 -4.19 1.56; Al -4.38 0.80 1.56; Al 4.38 0.80 1.56; Ti -1.43 2.51 4.00; Ti -2.88 -0.02 4.00; Ti 1.46 -2.49 4.00; Ti 1.43 2.51 4.00; Ti 2.88 -0.02 4.00; Ti -1.45 -2.49 4.01; Al -4.32 2.49 -0.89; Al 4.32 2.49 -0.90; N 2.89 -3.37 2.71; N 4.37 -0.81 2.71; N -4.37 -0.81 2.71; Al -4.33 -0.83 -3.25; Al -2.88 -3.34 -3.25; Al 4.33 -0.83 -3.25; Al 1.45 4.16 -3.25; Al -1.45 4.17 -3.25; N 1.45 0.83 5.23; N -1.44 0.83 5.23; N 0.00 -1.67 5.23; Al 1.44 0.83 -5.59; Al -1.44 0.83 -5.59; Al 0.00 -1.67 -5.59; Sc -5.78 0.00 -0.90; Sc 5.78 0.00 -0.90; N 0.00 3.34 5.23; N -2.89 -1.67 5.23; N 2.89 -1.67 5.23; Al -5.78 -1.61 1.56; Al 5.78 -1.61 1.56; Ti -4.33 -2.50 4.01; Ti 4.33 -2.50 4.01; Sc 0.00 3.33 -5.62; Sc 2.89 -1.67 -5.62; Sc -2.89 -1.67 -5.62; N 5.78 1.63 2.71; Ti 0.00 1.66 6.47; Ti 1.44 -0.83 6.47; Ti -1.44 -0.83 6.47; Al -5.79 1.67 -3.25; N -4.33 0.84 5.24; N -1.44 -4.16 5.24; N 4.33 0.84 5.24; N 2.89 3.33 5.24; N 1.44 -4.16 5.24; Ti -5.78 0.00 4.04; Ti 5.78 0.00 4.04; Al -2.89 3.34 -5.61; Al 4.34 0.83 -5.61; Al -4.34 0.83 -5.61; Ti -2.89 1.67 6.48; Ti 2.89 1.67 6.48; Ti 0.00 -3.34 6.48; Al 7.17 0.81 1.56; N -7.19 -0.81 2.71; N 7.19 -0.81 2.71; N 0.00 0.00 7.74; Ti -2.89 -3.33 6.49; Ti 2.89 -3.33 6.49; Ti 1.44 4.17 6.49; Ti 4.33 -0.83 6.49; Ti -4.33 -0.83 6.49; N 5.78 -1.68 5.24; Sc 0.00 0.00 -7.98; Al -5.78 -1.67 -5.61; N 1.45 2.50 7.73; N -1.45 2.50 7.73; N -2.89 0.01 7.73; N -1.44 -2.50 7.73; N 2.89 0.01 7.73; N 1.44 -2.50 7.73; Al -1.44 2.51 -7.98; Al 1.45 -2.50 -7.98; Al 1.44 2.51 -7.98; Al 2.89 -0.01 -7.98; Al -2.89 -0.01 -7.98; Al -1.45 -2.50 -7.98; Al -8.67 0.02 -0.89; Ti -1.44 0.83 8.97; Ti 1.44 0.83 8.97; Ti 0.00 -1.66 8.97; Al 7.22 0.83 -5.61; Al -7.22 0.83 -5.61; N 4.33 2.50 7.73; N 0.00 -5.00 7.73; N 4.34 -2.51 7.73; Al 0.00 4.99 -7.98; Al -4.32 -2.50 -7.98; Al -4.35 2.51 -7.98; Ti 0.00 3.33 8.93; Ti -2.89 -1.67 8.93; Ti 2.89 -1.67 8.93; Ti 8.67 0.00 4.01; N -5.78 0.00 7.74; N 5.78 0.00 7.74; Ti 7.23 -0.84 6.49; Sc 5.78 0.00 -8.00; Sc -5.78 0.00 -8.00; Ti -4.34 0.83 8.97; Ti 4.34 0.83 8.97; Ti 1.45 -4.18 8.97; N 0.00 1.70 10.27; N -1.47 -0.85 10.27; N 1.48 -0.85 10.27; Al 0.00 1.61 -10.45; Al -1.40 -0.81 -10.45; Al 1.40 -0.81 -10.45; Sc -2.89 1.67 -10.26; Sc 2.89 1.67 -10.26; Sc 0.00 -3.34 -10.26; Ti -5.78 -1.66 8.97; Ti 5.78 -1.66 8.97; N -2.89 1.67 10.41; N 2.89 1.67 10.41; N 0.00 -3.34 10.41; N 1.41 4.15 10.27; N -4.30 -0.85 10.27; N 4.30 -0.85 10.27; N -2.89 -3.30 10.27; N 2.89 -3.30 10.27; Al -1.49 4.19 -10.45; Al -4.38 -0.81 -10.45; Al 4.38 -0.81 -10.45; Ti 7.22 0.83 8.97; Al -5.78 1.61 -10.45; Al 5.78 1.61 -10.45; N 7.25 -0.85 10.27; Al -7.18 -0.81 -10.45"}, "run_times": ["relaxations with the learned potential PET-MAD, which propose the guest's sites, 3 runs (108 to 156 atoms): 102 to 219 s each on 16 vCPUs (AMD EPYC, Intel Xeon).", "r²SCAN relaxation, 11 runs (108 to 156 atoms): 79 to 1,586 s each on 8 vCPUs (AMD EPYC, Intel Xeon).", "r²SCAN single point, with a search for lower electronic states, in the DFT code, 2 runs (108 atoms): 355 to 517 s each on 8 vCPUs (AMD EPYC).", "PBEsol stresses of the perfect crystal, for its lattice, in the DFT code (4 atoms): 5 s on 16 vCPUs (AMD EPYC).", "PBEsol single point, with a search for lower electronic states, in the DFT code, 2 runs (108 atoms): 137 to 139 s each on 8 vCPUs (AMD EPYC).", "RPBE stresses of the perfect crystal, for its lattice, in the DFT code (4 atoms): 5 s on 16 vCPUs (AMD EPYC).", "RPBE single point, with a search for lower electronic states, in the DFT code, 2 runs (108 atoms): 105 to 166 s each on 8 vCPUs (AMD EPYC).", "r²SCAN single point, with a search for lower electronic states, in the DFT code, 4 runs (156 atoms): 541 to 1,083 s each on 16 vCPUs (AMD EPYC, Intel Xeon).", "PBEsol single point, with a search for lower electronic states, in the DFT code (156 atoms): 339 s on 16 vCPUs (AMD EPYC).", "PBEsol single point, with a search for lower electronic states, in the DFT code, 2 runs (156 atoms): 19 to 27 s each on one H200.", "RPBE single point, with a search for lower electronic states, in the DFT code (156 atoms): 626 s on 16 vCPUs (Intel Xeon).", "RPBE single point, with a search for lower electronic states, in the DFT code, 2 runs (156 atoms): 25 to 43 s each on one H200.", "r²SCAN single point, with a search for lower electronic states, in the DFT code, 2 runs (156 atoms): 48 to 51 s each on one H100.", "PBEsol single point, with a search for lower electronic states, in the DFT code, 2 runs (156 atoms): 27 to 39 s each on one H100.", "RPBE single point, with a search for lower electronic states, in the DFT code, 2 runs (156 atoms): 27 to 28 s each on one H100."]}